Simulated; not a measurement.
{"formula": "Mg4Pd2Sn3", "space_group": "C2/m", "property": "Bader charges", "method": {"name": "r²SCAN, with Bader's analysis of the density", "program": "our DFT code", "known_error": "In our tests on over 100 crystals, our DFT code's and VASP's mean charges of an element differed by 0.01 e in the median, and by about 0.3 e at most, in perchlorates, where our DFT code's match a calculation with all the electrons."}, "notes": ["Sites are numbered by element in the order of the structure's list, and are given only where an element's atoms differ by 0.05 e or more.", "A Bader charge is not an oxidation state: in a salt it's usually smaller, and in an alloy it also counts how the atoms share the space.", "Our own script averages the atoms' charges, and gives any maximum of the density on a bond between two like atoms of a non-metal or metalloid to those atoms.", "Electrons between the atoms, as in an electride, count as an atom's unless the density has a maximum there.", "The values leave out spin–orbit coupling."], "structure": {"cell": {"a": 14.211, "b": 4.504, "c": 5.794, "beta": 94.9}, "sites": [["Mg", "4i", 0.2115, 0, 0.1513], ["Mg", "4i", 0.4142, 0, 0.6465], ["Pd", "4i", 0.405, 0, 0.1346], ["Sn", "2a", 0, 0, 0], ["Sn", "4i", 0.1639, 0, 0.6456]], "relaxed_in": "r²SCAN", "starting_structure": "a calculated one from the Alexandria database"}, "values": {"mean_charges_e": {"Mg": 1.53, "Pd": -1.63, "Sn": -0.95}, "charges_of_unlike_sites_e": {"Sn1": -0.41, "Sn2": -1.22}, "mean_basin_volumes_Å3": {"Mg": 7.0, "Pd": 28.4, "Sn": 33.3}}, "ground_state": {"method": "r²SCAN", "program": "our DFT code", "energy_above_hull_meV_per_atom": 81, "magnetic_order": "none"}, "run_times": {"this_property": ["Our DFT code, r²SCAN single point with Bader charges (9 atoms, 540 k-points): 16 s on 16 vCPUs (AMD EPYC)."]}}